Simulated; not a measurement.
{"formula": "Na2CdSiS4", "space_group": "I-4", "property": "effective masses", "method": {"name": "r²SCAN without spin–orbit coupling or phonons, as the bare bands' conductivity masses, averaged over each edge's carriers at 300 K", "program": "The DFT code and BoltzTraP2 26.3.1", "known_error": "In our tests against HSE06 with spin–orbit coupling, r²SCAN's mean masses were 8% off for the electrons of 12 semiconductors and 13% off for the holes of nine, which were mostly too light."}, "notes": ["A carrier's mass is the harmonic mean over directions.", "The distance to the next band is the least at one k-point, among the states within 0.1 eV of the edge.", "Coordinates of k are in the reciprocal axes of the conventional cell.", "The remaining notes are on the crystal's structure and ground state.", "The gap in r²SCAN is typically 20 to 30% too narrow, by our tests."], "structure": {"cell": {"a": 6.318, "c": 9.661}, "sites": [["Na", "2a", 0, 0, 0], ["Na", "2c", 0, 0.5, 0.25], ["Cd", "2b", 0, 0, 0.5], ["Si", "2d", 0, 0.5, 0.75], ["S", "8g", 0.1919, 0.2868, 0.6338]], "relaxed_in": "r²SCAN", "starting_structure": "a calculated one from the Open Quantum Materials Database"}, "values": {"electron_mass_mₑ": 0.34, "electron_density_of_states_mass_mₑ": 0.33, "effective_density_of_conduction_states_at_300_K_per_cm3": 4.7e+18, "conduction_bottom_at": "Γ", "distance_to_the_next_conduction_band_eV": 0.93, "hole_mass_mₑ": 1.7, "hole_masses_by_direction_mₑ": {"in the ab plane": 1.6, "along c": 1.9}, "hole_density_of_states_mass_mₑ": 2.7, "effective_density_of_valence_states_at_300_K_per_cm3": 1.1e+20, "valence_top_at": "zone-boundary point k = (0.5, 0.5, 0)", "distance_to_the_next_valence_band_eV": 0.22}, "ground_state": {"method": "r²SCAN", "program": "dft", "energy_above_hull_meV_per_atom": 20, "magnetic_order": "none"}, "run_times": {"this_property": ["r²SCAN single point with band energies, 2 runs (8 atoms, 4×4×4 k-mesh): 6 s (bands at 40 k-points) and 7 s (bands at 48 k-points) on 4 vCPUs (AMD EPYC).", "r²SCAN single point with band energies, 4 runs (8 atoms, 4×4×4 k-mesh): from 6 s (bands at 286 k-points) to 16 s (bands at 320 k-points) on 16 vCPUs, summing to 46 s.", "BoltzTraP2, band interpolation and Boltzmann transport (8 atoms, 4 bands, 582 irreducible k-points): 20 s on 4 vCPUs (Intel Xeon).", "Together these used 14 vCPU-minutes."]}}